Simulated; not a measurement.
{"formula": "C18H18N4O4", "space_group": "P-1", "property": "band gap", "method": {"name": "HSE06, without phonons or spin–orbit coupling, but for the values that name the coupling", "program": "dft", "known_error": ""}, "notes": ["Coordinates of k are in the reciprocal axes of the conventional cell."], "values": {"band_gap_eV": 3.4, "gap_type": "indirect", "valence_top_at": "zone-boundary point k = (0.5, 0, 0.5)", "conduction_bottom_at": "zone-boundary point k = (0.5, 0.5, 0.5)", "least_direct_gap_eV": 3.43, "least_direct_gap_at": "zone-boundary point k = (0.5, 0.5, 0.5)", "band_gap_with_spin_orbit_eV": 3.4}, "structure": {"cell": {"a": 7.005, "b": 7.006, "c": 9.128, "alpha": 83.27, "beta": 78.32, "gamma": 64.23}, "sites": [["C", "2i", 0.0342, 0.0909, 0.4863], ["C", "2i", 0.1452, 0.7013, 0.5574], ["C", "2i", 0.251, 0.2961, 0.0552], ["C", "2i", 0.3175, 0.7744, 0.9748], ["C", "2i", 0.3343, 0.3028, 0.1785], ["C", "2i", 0.3764, 0.718, 0.6993], ["C", "2i", 0.3868, 0.254, 0.9177], ["C", "2i", 0.3981, 0.7815, 0.0993], ["C", "2i", 0.451, 0.7316, 0.8347], ["H", "2i", 0.0799, 0.1179, 0.587], ["H", "2i", 0.0933, 0.5728, 0.5672], ["H", "2i", 0.0854, 0.3207, 0.0669], ["H", "2i", 0.1766, 0.05, 0.3988], ["H", "2i", 0.151, 0.8013, 0.9854], ["H", "2i", 0.2311, 0.3371, 0.2869], ["H", "2i", 0.2877, 0.6612, 0.4688], ["H", "2i", 0.2968, 0.815, 0.2082], ["H", "2i", 0.4895, 0.707, 0.5945], ["O", "2i", 0.1111, 0.2754, 0.8051], ["O", "2i", 0.4229, 0.2009, 0.6667], ["N", "2i", 0.1955, 0.7155, 0.7011], ["N", "2i", 0.3012, 0.2431, 0.7877]], "relaxed_in": "r²SCAN+rVV10", "starting_structure": "a measured one from the Crystallography Open Database"}, "ground_state": {"method": "r²SCAN+rVV10", "program": "dft", "energy_above_hull_meV_per_atom": 356, "band_gap_eV": 2.43, "magnetic_order": "none"}, "notes_on_the_results": {"notes": ["Spin–orbit coupling doesn't change the gap in r²SCAN on this structure, and so is taken not to change HSE06's.", "The remaining notes are on the crystal's structure and ground state.", "Its volume ends 5% smaller than in the measured structure from which it began. The calculation leaves out thermal and zero-point expansion."]}, "run_times": {"this_property": ["HSE06 single point with band energies (44 atoms, 32 k-points, bands at 5 k-points): 41 s on 32 vCPUs (Intel Xeon).", "r²SCAN single point, 2 runs (44 atoms): 7 s (32 k-points) and 10 s (100 k-points) on 16 vCPUs (AMD EPYC).", "r²SCAN single point with band energies, 2 runs (44 atoms, 32 k-points): 16 s (bands at 105 k-points) and 17 s (bands at 37 k-points) on 16 vCPUs.", "r²SCAN+SOC single point with band energies (44 atoms, 32 k-points, with a search for the band edges over many further k-points): 46 s on 16 vCPUs (Intel Xeon).", "Together these used 47 vCPU-minutes.", "Of these, the runs added for a study of the band edges with spin–orbit coupling (methods run: r²SCAN, r²SCAN+SOC) used 26 vCPU-minutes.", "A calculation may also rest on runs that weren't added for it."]}}